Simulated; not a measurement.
{"formula": "KMgH9C2O10", "space_group": "P-1", "property": "band gap", "method": {"name": "HSE06, without phonons or spin–orbit coupling, but for the values that name the coupling", "program": "dft"}, "notes": ["HSE06's band edges were sought on its k-mesh, at points where the ground state's bands lie at or near their edges, and where its own levels pointed to a narrower gap. So a place that symmetry doesn't fix is usually taken from those bands, and is only rough.", "Coordinates of k are in the reciprocal axes of the conventional cell."], "values": {"band_gap_eV": 7.03, "gap_type": "indirect", "valence_top_at": "near k = (0.31, 0.37, −0.28)", "conduction_bottom_at": "Γ", "least_direct_gap_eV": 7.07, "least_direct_gap_at": "Γ", "band_gap_with_spin_orbit_eV": 7.03}, "structure": {"cell": {"a": 5.305, "b": 6.669, "c": 6.985, "alpha": 116.3, "beta": 90.56, "gamma": 107.52}, "sites": [["K", "1a", 0, 0, 0], ["Mg", "1h", 0.5, 0.5, 0.5], ["H", "1c", 0, 0.5, 0], ["H", "2i", 0.0034, 0.6679, 0.4256], ["H", "2i", 0.1948, 0.2061, 0.599], ["H", "2i", 0.3639, 0.7472, 0.8733], ["H", "2i", 0.4244, 0.9176, 0.7608], ["C", "2i", 0.3722, 0.6938, 0.2024], ["O", "2i", 0.1373, 0.2714, 0.5101], ["O", "2i", 0.1983, 0.6723, 0.0525], ["O", "2i", 0.2927, 0.568, 0.2985], ["O", "2i", 0.3919, 0.1596, 0.7563], ["O", "2i", 0.4628, 0.7847, 0.7681]], "relaxed_in": "r²SCAN", "starting_structure": "a calculated one from the Materials Project"}, "ground_state": {"method": "r²SCAN", "program": "dft", "energy_above_hull_meV_per_atom": 1, "band_gap_eV": 5.79, "magnetic_order": "none"}, "notes_on_the_results": {"notes": ["Spin–orbit coupling doesn't change the gap in r²SCAN on this structure, and so is taken not to change HSE06's."], "on_the_method": {"known_error": "In our tests on 19 crystals other than halides to which it gave over 6 eV, HSE06 missed the measured gap, mostly an edge of absorption, by 0.65 eV on average, and was usually too narrow."}}, "run_times": {"this_property": ["HSE06 single point with band energies (23 atoms, 36 k-points, bands at 1 k-point): 54 s on 16 vCPUs (AMD EPYC).", "r²SCAN+SOC single point with band energies (23 atoms, 60 k-points, with a search for the band edges): 2.7 min on 16 vCPUs (AMD EPYC).", "Together these used 57 vCPU-minutes.", "Of these, the runs added for a study of the band edges with spin–orbit coupling used 43 vCPU-minutes."]}}